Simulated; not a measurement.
{"formula": "Cs2NaCeCl6", "space_group": "Fm-3m", "property": "band gap and magnetic moments under pressure", "method": {"name": "r²SCAN+U (U = 1 eV on Ce), from cells of slightly less and more volume with the shape and atoms relaxed, at 0 K", "program": "dft", "known_error": "In our tests of r²SCAN on nine mostly stiff crystals without moments, the gap's dE/d ln V was on average 1.0 eV from the measured one and its dE/dP 7 meV per GPa, though a soft crystal's error per GPa can be many times that, and those tests say nothing of a magnet's slopes."}, "notes": ["The remaining notes are on the crystal's structure and ground state.", "In our tests on UO₂, CeO₂ and CeF₃, the gap in r²SCAN+U was about 1 to 3 eV too narrow (against the measured gaps in Chen and Kaltsoyannis, J. Phys. Chem. C 126, 11426, 2022; Lukens et al., Chemical Science, 2023; and Itoh et al., Journal of Luminescence, 2009).", "r²SCAN+U can choose the wrong magnetic order, or give one to a crystal that really has none."], "caution": "Some of these results are doubtful; see the notes after them.", "values": {"gap_slope_with_pressure_meV_per_GPa": -2.6, "gap_slope_with_log_volume_eV": 0.05, "least_direct_gap_slope_with_log_volume_eV": 0.05, "log_moment_slope_with_log_volume": 0.01, "hydrostatic_bulk_modulus_GPa": 20.2}, "structure": {"cell": {"a": 10.963}, "sites": [["Cs", "8c", 0.25, 0.25, 0.25], ["Na", "4a", 0, 0, 0], ["Ce", "4b", 0.5, 0.5, 0.5], ["Cl", "24e", 0.2497, 0, 0]], "relaxed_in": "r²SCAN+U (U = 1 eV on Ce)", "starting_structure": "a calculated one from the Materials Project"}, "ground_state": {"method": "r²SCAN+U", "program": "dft", "energy_above_hull_meV_per_atom": 0, "band_gap_eV": 2.15, "magnetic_order": "ferromagnetic", "kind_of_order_is_decided_in_this_method": false}, "notes_on_the_results": {"notes": ["With 2% less and more volume (steps of 0.02 in ln V), and the shape and atoms relaxed, in the same magnetic order, the pressure changes by +0.43 and −0.38 GPa, which is a bulk modulus of 20.2 GPa.", "The r²SCAN+U gap changes by −1 meV when squeezed and by +1 meV when stretched, so dE/d ln V is 0.05 eV and dE/dP is −2.6 meV per GPa.", "The gap stays direct, so the least direct gap has nearly the same slope.", "The integral of the spin density's size, which is 0.11 μB per atom, changes by −0.01% when squeezed and by +0.02% when stretched, so d ln m/d ln V is 0.01. The net moment doesn't change.", "A slope of under 1 eV in the volume is within the method's error, so even its sign is unsure.", "The remaining notes are on the crystal's structure and ground state.", "The magnetic order is undecided, since the lowest states are too close to rank with confidence. The spins lie 7.8 Å or more apart and hardly couple, so they would be paramagnetic at all but the lowest temperatures."]}, "run_times": {"this_property": ["r²SCAN+U relaxation in a fixed cell, 3 runs (10 atoms, 5×5×5 k-mesh, spin-polarised): from 17 s (1 step) to 42 s (3 steps) on 16 vCPUs (AMD EPYC), summing to 89 s.", "r²SCAN+U single point with band energies, 3 runs (10 atoms, 5×5×5 k-mesh, bands at 10 k-points, spin-polarised): 32 to 34 s each on 4 vCPUs (AMD EPYC), summing to 98 s.", "Together these used 30 vCPU-minutes."]}}